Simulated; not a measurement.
{"formula": "CsAuTe", "space_group": "Pmma", "property": "effective masses", "method": {"name": "r²SCAN+rVV10 without spin–orbit coupling or phonons, as the bare bands' conductivity masses, averaged over each edge's carriers at 300 K", "program": "The DFT code and BoltzTraP2 26.3.1", "known_error": "In our tests against HSE06 with spin–orbit coupling, r²SCAN's mean masses were 8% off for the electrons of 12 semiconductors and 13% off for the holes of nine, which were mostly too light."}, "notes": ["A carrier's mass is the harmonic mean over directions.", "The distance to the next band is the least at one k-point, among the states within 0.1 eV of the edge.", "Spin–orbit coupling on its heavy atoms can change the masses markedly.", "The remaining notes are on the crystal's structure and ground state.", "The gap in r²SCAN+rVV10 is typically 20 to 30% too narrow, by our tests.", "With spin–orbit coupling a gap in r²SCAN+rVV10 is usually too narrow, so it needn't be nearer the real one than the gap without."], "caution": "The crystal's structure or ground state is in some doubt; see the notes after the results.", "values": {"electron_mass_mₑ": 0.36, "electron_masses_by_direction_mₑ": {"along a": 0.18, "along b": 0.62, "along c": 0.8}, "electron_density_of_states_mass_mₑ": 0.46, "effective_density_of_conduction_states_at_300_K_per_cm3": 7.9e+18, "conduction_bottom_at": "Γ", "distance_to_the_next_conduction_band_eV": 0.56, "hole_mass_mₑ": 0.76, "hole_masses_by_direction_mₑ": {"along b": 0.59, "along a": 0.84, "along c": 0.94}, "hole_density_of_states_mass_mₑ": 0.73, "effective_density_of_valence_states_at_300_K_per_cm3": 1.6e+19, "valence_top_at": "Γ", "distance_to_the_next_valence_band_eV": 0.32}, "structure": {"cell": {"a": 6.049, "b": 5.32, "c": 7.251}, "sites": [["Cs", "2e", 0.25, 0, 0.2883], ["Au", "2b", 0, 0.5, 0], ["Te", "2f", 0.25, 0.5, 0.7054]], "relaxed_in": "r²SCAN+rVV10", "starting_structure": "a calculated one from the Materials Project"}, "ground_state": {"method": "r²SCAN+rVV10", "program": "dft", "energy_above_hull_meV_per_atom": 0, "magnetic_order": "none"}, "notes_on_the_results": {"notes": ["The remaining notes are on the crystal's structure and ground state.", "The crystal's relaxation moved far from the starting structure.", "Learned potentials relaxed some other structures of this formula and put them higher, and DFT didn't calculate them, so one may still be lower."]}, "run_times": {"this_property": ["r²SCAN+rVV10 single point with band energies, 2 runs (6 atoms, 48 k-points): 14 s (bands at 54 k-points) and 15 s (bands at 104 k-points) on 4 vCPUs (AMD EPYC).", "r²SCAN+rVV10 single point with band energies, 4 runs (6 atoms, 48 k-points): from 8 s (bands at 232 k-points) to 11 s (bands at 320 k-points) on 16 vCPUs (AMD EPYC), summing to 38 s.", "BoltzTraP2, band interpolation and Boltzmann transport (6 atoms, 3 bands, 523 irreducible k-points): 18 s on 4 vCPUs (Intel Xeon).", "Together these used 13 vCPU-minutes."]}}